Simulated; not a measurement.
{"formula": "Mg2InN", "space_group": "P6_3/mmc", "property": "orbital make-up of the electronic states", "method": {"name": "r²SCAN, with Löwdin's projections of the states", "program": "our DFT code", "known_error": "In our tests on 61 crystals, our DFT code and VASP agreed within 0.05 eV on a centre and 1 point on a share nine times in ten, but another choice of orbitals often changes a share by 10 to 60% of itself, and typically moves a centre by 0.1 eV, or by 0.3 for an early metal's d and 0.7 for a metal's p."}, "notes": ["Our DFT code projects the states on free atoms' orbitals, made orthogonal by Löwdin's method, and our own script averages over energy, so counts and shares are approximate.", "A shell's centre is the mean energy of the middle 80% of its filled states, over all its element's atoms, and its marks are the means around their 10% and 90% points. Its count includes its share of the bonds, so a formally empty shell has one too.", "What a shell has below the lowest energy that is counted, as in the 2s bands of N, O and F, is left out, so its count can be short.", "Energies are from the Fermi level, and states are counted down to −12 eV, or −17 for In 5s. A shell may have gaps between its marks, so its centre is a mean and needn't be a level. Weight in a distant band can pull a mark far out, and the centre too.", "Densities of states are of both spins, and are converged to about 5%, except beside narrow peaks and in dips. Those at the Fermi level are averaged over about 0.1 eV, so beside a steep edge they take in its tail.", "The rest of the states lies in shells that aren't named, such as most elements' outer s, or in no orbital, as between the atoms. Most metals' empty p shells aren't projected on, so their neighbours' counts and shares take in part of that weight.", "These states are calculated without spin–orbit coupling, which would split In 5p."], "structure": {"cell": {"a": 3.211, "c": 15.21}, "sites": [["Mg", "4f", "1/3", "2/3", 0.5674], ["In", "2c", "1/3", "2/3", 0.25], ["N", "2a", 0, 0, 0]], "relaxed_in": "r²SCAN", "starting_structure": "a calculated one, made by putting other elements into a structure from the Materials Project or the Crystallography Open Database and relaxing it with the learned potential PET-OMat"}, "values": {"filled_shells": {"In 5s": {"electrons_per_atom": 1.4, "centre_eV": -4.99, "lower_mark_eV": -8.3, "upper_mark_eV": -1.4}, "In 5p": {"electrons_per_atom": 2.3, "centre_eV": -2.89, "lower_mark_eV": -6.8, "upper_mark_eV": -0.4}, "N 2p": {"electrons_per_atom": 5.1, "centre_eV": -2.87, "lower_mark_eV": -4.8, "upper_mark_eV": -1.3}}, "states_at_the_fermi_level_per_eV_per_atom": 0.26, "mean_states_per_eV_per_atom_in_ranges_from_the_fermi_level": {"−1.5 to 0 eV": 0.3, "−0.3 to 0 eV": 0.22, "0 to 0.3 eV": 0.26, "0 to 1.5 eV": 0.22}, "shares_at_the_fermi_level_percent": {"In 5p": 66, "N 2p": 12, "In 5s": 9, "the rest": 14}, "states_at_the_fermi_level_per_eV_per_atom_of_its_element": {"In 5s": 0.09, "In 5p": 0.68, "N 2p": 0.12}}, "ground_state": {"method": "r²SCAN", "program": "our DFT code", "energy_above_hull_meV_per_atom": 52, "magnetic_order": "none"}, "notes_on_the_results": {"notes": ["Within 1.5 eV of the Fermi level the density of states, per eV and atom and averaged over about 0.1 eV, is highest (0.50) at the lower end of that range. Within 1.5 eV of the Fermi level it is lowest (0.14) at +1.05 eV."]}, "run_times": {"this_property": ["Our DFT code, r²SCAN single point with density of states (8 atoms, 507 k-points, 2,880-point k-mesh for the density of states): 7 s on 16 vCPUs (AMD EPYC)."]}}